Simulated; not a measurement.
{"formula": "NdNiGe3", "space_group": "Cmmm", "property": "optical response and colour of a metal", "method": {"name": "r²SCAN", "program": "our DFT code", "known_error": "In our tests on 21 metals, its reflectance near 633 nm missed the measured one by 4 percentage points in the median, but by 19 to 28 in copper, TiN and AuAl₂, and in an earlier test by 38 in VN."}, "notes": ["The spectrum is that of independent particles, without local fields or spin–orbit coupling. The free electrons' damping isn't calculated, but taken as 0.1 eV. The transitions between bands are smeared by 0.1 eV, and their lifetimes, which would smooth peaks and dips, are left out.", "A reflectance is a flat surface's at normal incidence, and the colour is that of its mirror reflection in daylight. They and ε are means over polarisations. The film is free-standing and has that mean ε, and the sunlight is AM1.5G. The sphere is far smaller than the wavelength, and a value for a range is a mean over photon energy. The dip is the lowest clear local minimum from 390 to 750 nm, and its place is only rough.", "The 4f electrons of Nd are held in the core, so every transition from or to them is missing.", "The lowest plasmon is taken as the first energy at which ε₁ rises through zero with an ε₂ under 2, or under 5 if that zero is sharp. The strongest peak of energy loss can lie far higher. Over 8 eV ε₁ often grazes zero, so the plasmon can be many eV wide, and another zero could have counted. Its energy hasn't been tested against measurement.", "The remaining notes are on the crystal's structure and ground state.", "Nd is calculated as trivalent, with its 4f electrons held in the core, so their moment and levels are left out. Its PAW file is pslibrary's, regenerated with an added f projector that was set by agreement with VASP."], "caution": "The crystal's structure or ground state is in some doubt; see the notes after the results.", "structure": {"cell": {"a": 4.131, "b": 21.706, "c": 4.167}, "sites": [["Nd", "4i", 0, 0.1682, 0], ["Ni", "4j", 0, 0.3917, 0.5], ["Ge", "4i", 0, 0.4433, 0], ["Ge", "4j", 0, 0.0567, 0.5], ["Ge", "4j", 0, 0.2842, 0.5]], "relaxed_in": "r²SCAN", "starting_structure": "a calculated one from the Materials Project"}, "values": {"unscreened_plasma_energy_of_free_electrons_eV": 3.95, "least_unscreened_plasma_energy_over_polarisations_eV": 2.45, "polarisation_of_plasmon_and_onset": "along a", "lowest_plasmon_eV": 15.86, "interband_onset_eV": null, "reflectance_percent": {"450 nm": 48, "550 nm": 53, "633 nm": 55, "650 nm": 56}, "permittivity_at_633_nm": {"ε1": 1.4, "ε2": 22}, "dip_in_reflectance": {"wavelength_nm": 400, "reflectance_percent": 46}, "interband_ε2": {"0.5 eV": 32, "0.75 eV": 28, "1 eV": 23, "1.25 eV": 28, "1.5 eV": 24, "2 eV": 21, "3 eV": 15, "5 eV": 11}, "colour_CIELAB": {"L*": 78, "a*": 0, "b*": 4, "C*": 4}, "sunlight_absorbed_by_an_opaque_piece_percent": 45, "daylight_through_a_10_nm_film_percent": 23, "width_of_hyperbolic_range_eV": 0.0, "absorption_of_a_small_sphere_in_water_um2_per_um3": {"400 to 700 nm": 14, "700 to 1350 nm": 4.4}, "mean_interband_ε2_from_800_to_2500_nm": 26}, "ground_state": {"method": "r²SCAN", "program": "our DFT code", "energy_above_hull_meV_per_atom": 2, "magnetic_order_without_4f_moments": "none"}, "notes_on_the_results": {"notes": ["The free electrons' plasma energy is 3.95 eV (4.7 along a, 2.4 along b and 4.4 along c). The plasmon is given for light polarised along a, where the crystal conducts best. That polarisation's ε₁ first rises through zero at 1.01 eV, but with an ε₂ of 29 that is too damped to count as a plasmon. The lowest zero that is sharp, or has little loss, is the plasmon at 15.86 eV.", "For light polarised along a, the ε₂ of the transitions between bands is already over 1 at 0.3 eV, the lowest energy that is looked at, so no onset is given. A clear window, in which it stays under 1 just above the plasmon, is looked for only where the plasmon lies under 5 eV.", "At 633 nm, by axis, ε is −1.3 + 18i along a, 10 + 21i along b and −4.8 + 25i along c. Depending on the polarisation, it reflects 53% along a, 50% along b and 61% along c, a contrast of 11 points.", "The absorption of a small sphere of it in water has no strong, clear peak between 0.5 and 5 eV, but rises to 51 μm² per μm³ by 5 eV. The sphere's plasmon needs ε₁ near −3.5 and a small ε₂.", "From 1.61 eV to 2.90 eV, ε₁ is negative for one polarisation and positive for another, and that is the widest of several such stretches. But to count as hyperbolic it has to be larger in size than ε₂ in both, and no such range is 0.05 eV wide. Within that stretch it comes nearest at 2.16 eV, where ε is 1.8 + 18i along a, 11 + 21i along b and −5.2 + 19i along c.", "The remaining notes are on the crystal's structure and ground state.", "Learned potentials relaxed some other structures of this formula and put them higher, and DFT didn't calculate them, so one may still be lower."]}, "run_times": {"this_property": ["Our DFT code, r²SCAN single point with independent-particle optics (10 atoms, 432 k-points, 75 empty bands): 29 min on 4 vCPUs (AMD EPYC)."]}}